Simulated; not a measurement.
{"formula": "IrAl", "space_group": "Pm-3m", "property": "relaxed structure and ground state", "method": {"name": "vdW-DF2", "program": "VASP 6.6.1", "in_general": "The crystal is relaxed with density functional theory in VASP, a plane-wave PAW code, using vdW-DF2, a nonlocal van der Waals functional, with spin. DFT starts from a learned potential's guess (PET-MAD or PET-OMat) where that lies near the starting structure, and from the starting structure too where the guess goes far. A few collinear magnetic orders are tried wherever a moment survives, and the relaxation keeps the starting symmetry unless such an order lowers it. All this is at 0 K, for perfectly ordered crystals, without zero-point energy, spin–orbit coupling or a Hubbard U. VASP gives the energies, forces and stresses, and our own optimiser moves the atoms and the cell, with the stress corrected for the finite cutoff."}, "values": {"volume_Å3_per_atom": 14.54, "density_g_per_cm3": 12.52, "formation_energy_eV_per_atom": -0.917, "band_gap_eV": 0.0, "magnetic_order": "none"}, "structure": {"cell": {"a": 3.075}, "sites": [["Ir", "1a", 0, 0, 0], ["Al", "1b", 0.5, 0.5, 0.5]], "relaxed_in": "vdW-DF2", "starting_structure": "a calculated one from the Open Quantum Materials Database", "before_relaxation": {"space_group": "Pm-3m", "cell": {"a": 2.998}, "sites": [["Ir", "1a", 0, 0, 0], ["Al", "1b", 0.5, 0.5, 0.5]]}}, "notes_on_the_results": {"notes": ["Relaxed IrAl: space group Pm-3m, 2 atoms in the primitive cell, 14.54 Å³ per atom, 12.52 g/cm³", "Neighbours: Ir has 8 Al at 2.66 Å and 6 Ir at 3.08 Å. Al has 8 Ir at 2.66 Å and 6 Al at 3.08 Å.", "Formation energy: −0.917 eV per atom, from fcc Ir (space group Fm-3m) and fcc Al (space group Fm-3m).", "Magnetism: no moments. No lower state came from starting with parallel spins.", "Band gap (vdW-DF2): none, so it is a metal. Its electrons could fill whole bands, but these overlap the next by at least 1.36 eV. The density of states at the Fermi level, averaged over about 0.1 eV, is 0.30 per eV per atom."]}, "run_times": {"this_calculation": ["The learned potential PET-MAD, first guess at the structure, which DFT may not use (2 atoms): 12 s on 4 vCPUs (AMD EPYC).", "VASP, vdW-DF2 single point, 3 runs (2 atoms, light settings): from 8 s (1,372 k-points) to 20 s (256 k-points, spin-polarised) on 16 vCPUs, summing to 41 s.", "The learned potential PET-OMat, finite-difference Hessian to precondition DFT's relaxation, 2 runs (2 atoms): 8 to 11 s each on 4 vCPUs (AMD EPYC).", "VASP, vdW-DF2 relaxation, 2 runs (2 atoms, 3 steps): 32 s (1,458 k-points) and 40 s (3,456 k-points) on 16 vCPUs.", "VASP, vdW-DF2 single point with band energies (2 atoms, 1,458 k-points, bands at 140 k-points): 22 s on 16 vCPUs (AMD EPYC).", "Together these used 38 vCPU-minutes."]}}